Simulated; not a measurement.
{"formula": "BaNbSbO6", "space_group": "P-31c", "property": "refractive index and optical absorption", "method": {"name": "r²SCAN by independent particles, moved to HSE06's gap, without excitons, local fields, phonons or spin–orbit coupling", "program": "dft", "known_error": "In our tests on 54 crystals with direct gaps over 1.2 eV, it missed the refractive index measured below the gap by 3% on average, while Abbe numbers were about a quarter too high, and absorption near the edge was often only half the measured."}, "notes": ["If p, d or f levels of Sb form a band edge, spin–orbit coupling mixes them, which can brighten a weak or forbidden transition, though not one that parity forbids, and can shrink the spread between polarisations.", "The onsets share the error of HSE06's gap. In our tests on 35 oxides of early transition metals to which it gave over 4 eV, HSE06's gap was always wider than the measured one, mostly an edge of absorption, by 1.0 eV on average.", "The remaining notes are on the crystal's structure and ground state.", "In a wide-gap oxide of Ti, V, Nb, Ta, Mo or W, the gap in r²SCAN is typically 0 to 15% below the measured edge of absorption, by our tests."], "values": {"refractive_index_at_long_wavelengths": 1.91, "electronic_permittivity": 3.64, "refractive_index_at_589_nm": 1.95, "refractive_index_at_589_nm_by_polarisation": {"across c": 1.98, "along c": 1.89}, "birefringence_at_long_wavelengths": 0.084, "birefringence_at_589_nm": 0.094, "abbe_number": 32, "onset_of_direct_absorption_at_1_per_μm_eV": 4.79, "onset_above_band_gap_eV": 0.58, "onset_of_direct_absorption_at_10_per_μm_eV": 5.28, "direct_absorption_at_589_nm_per_μm": 0, "efficiency_of_an_ideal_solar_cell_0.5_μm_thick_by_direct_absorption_percent": 0.0}, "structure": {"cell": {"a": 5.368, "c": 11.401}, "sites": [["Ba", "2b", 0, 0, 0], ["Nb", "2c", "1/3", "2/3", 0.25], ["Sb", "2d", "2/3", "1/3", 0.25], ["O", "12i", 0.0012, 0.393, 0.6523]], "relaxed_in": "r²SCAN", "starting_structure": "a calculated one from the Alexandria database"}, "ground_state": {"method": "r²SCAN", "program": "dft", "energy_above_hull_meV_per_atom": 47, "magnetic_order": "none"}, "notes_on_the_results": {"notes": ["Every transition is moved up by 1.06 eV, which makes the least direct gap 4.21 eV, as in HSE06. That is also its band gap.", "The transition across r²SCAN's least direct gap, at Γ, is weak: its Kane energy 2|p|²/m is 0.06 eV, as a mean over polarisations (0.00 across c and 0.17 along c). That is summed over the 2 transitions within about 0.03 eV of the lowest. The first transition at that point whose mean Kane energy is 1 eV or more lies 1.11 eV higher.", "Direct absorption that is under 1 per μm, but can still matter in a thick piece, begins at the least direct gap of 4.21 eV.", "Some polarisation reaches 1 per μm at 4.74 eV, and at 4.97 eV all of them do, a spread of 0.23 eV. By axis, it is first reached at 4.74 eV across c and 4.97 eV along c.", "Up to 11 eV, the mean ε₂, smoothed, has peaks of 4.9 at 6.5 eV, 2.4 at 7.8 eV and 4.6 at 9.0 eV."]}, "run_times": {"this_property": ["HSE06 single point (18 atoms, 32 k-points): 17 s on 16 vCPUs (AMD EPYC).", "r²SCAN single point with independent-particle optics, 2 runs (18 atoms, 75 k-points): 19 s (1 k-point for the optics, 50 empty bands) and 5.5 min (79 empty bands) on 4 vCPUs (AMD EPYC).", "Together these used 28 vCPU-minutes."]}}